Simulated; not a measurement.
{"formula": "Al2(CN2)3", "space_group": "R-3c", "property": "point defect", "of": {"defect": "P on N's site"}, "method": {"name": "r²SCAN supercell at one k-point, searched from several starting structures in PBEsol, relaxed in VASP, given its energies by single points in our DFT code, corrected for its size, and set against HSE06's band edges", "program": "VASP 6.6.1 for the supercells' structures, with our DFT code for their energies, our DFT code for the band edges and the permittivity, and pydefect 0.10.1 for the correction", "known_error": "This sort of defect wasn't checked systematically, but donors' levels deeper than 0.1 eV were 0.4 eV from measured ones on average, and anion vacancies' 0.6 eV, and localised holes were up to 0.8 eV too deep; formation energies were 0.5 eV off for Schottky and Frenkel pairs, nearly all in halides, and a like calculation of neutral oxygen vacancies was 0.8 eV off. All those tests but the oxygen vacancies' had VASP's energies for the supercells, and not our DFT code's. The cells weren't relaxed again in our DFT code, which would usually change the energies only slightly."}, "notes": ["Charges from +4 to −2 were calculated, in a supercell of 88 atoms whose images lie 10.9 Å apart. There, at one mean-value k-point, away from Γ, VASP relaxed 22 defect structures with PBEsol, and then, with r²SCAN, the best at each charge that the defect held. A relaxation stops, often at its first step in the second functional, once it is predicted to gain under 4 meV more in the first or 8 meV in the second, and that gain is counted. One that runs out of steps may have up to 50 meV left. The size correction (after Kumagai and Oba) uses a static permittivity of 5.9 to 14.1 by axis.", "The remaining notes are on the crystal's structure and ground state.", "The gap in r²SCAN is typically 20 to 30% too narrow, by our tests."], "caution": "Some of these results are doubtful; see the notes after them.", "structure": {"cell": {"a": 5.429, "c": 27.472}, "sites": [["Al", "12c", 0, 0, 0.1652], ["C", "18e", 0.3137, 0, 0.25], ["N", "36f", 0.001, 0.3874, 0.54]], "relaxed_in": "r²SCAN", "starting_structure": "a calculated one from the Alexandria database"}, "values": {"host_band_gap_eV": 4.17, "stable_charges": null, "transition_levels": [{"charges": "+4/+2", "above_valence_band_eV": 0.68, "below_conduction_band_eV": 3.5}, {"charges": "+2/+1", "above_valence_band_eV": null, "below_conduction_band_eV": null}, {"charges": "+1/0", "above_valence_band_eV": null, "below_conduction_band_eV": null}], "formation_energy_with_fermi_level_at_valence_band_top_eV": {"+4": null, "+3": null, "+2": null, "+1": 2.87, "0": 4.4, "-1": 8.65}, "formation_energy_with_fermi_level_in_mid_gap_eV": 4.4, "growth_for_these_energies": {"chemical_potentials_from_elements_at_0_K_eV": {"P": -1.12, "N": 0.0}, "in_equilibrium_with": ["the phases into which the crystal would decompose, in its place", "solid P₃N₅ from the Materials Project"]}, "unpaired_electrons": {"+4": null, "+2": null, "+1": 1, "0": 0}}, "ground_state": {"method": "r²SCAN", "program": "our DFT code", "energy_above_hull_meV_per_atom": 70, "magnetic_order": "none"}, "notes_on_the_results": {"notes": ["Aligned by the mean electrostatic potential, HSE06's valence-band top lies 0.54 eV below r²SCAN's, and its conduction-band bottom 0.23 eV above r²SCAN's, whose gap is 3.41 eV with the supercell's settings. Unless it is said below, a deep level stays put while those edges move, so its depth changes by that edge's shift.", "The formation energies and levels are from single points in our DFT code with r²SCAN, at the same k-point, on the structures that VASP relaxed: the perfect cell's and the defect's at charges of +4, +3, +2, +1, 0 and −1, and also as the trapped hole distorts it. The elements' energies are our DFT code's too, as the chemical potentials are. The structures, the spins, the orbitals that decide which states count and the relaxation that follows a capture are VASP's. So are r²SCAN's own gap and band edges above, and the energy by which the perfect crystal traps a carrier, which therefore compares only roughly with the energies here.", "The level (+4/+2) takes more than one electron at once, but a charge between may be stable, so a negative U isn't shown. The level (+2/+1) isn't settled, since if the localised hole comes out too deep, it comes out too near the valence band. At the level (+1/0) the hole is localised on and around one P (one with 2 Al and 1 C neighbours). Its energy is taken from the orbital that it empties, in the distorted cell with that orbital filled, since r²SCAN would spread it out, and moves with the valence-band top from r²SCAN to HSE06. In our tests holes that spread this far over their neighbours came out 0.2 to 0.3 eV too deep in a cell of the usual size. No negative state was found to be stable in the gap (though the crossing (0/−1) lies only 0.07 eV inside the conduction band).", "At a charge of 0, it has 1 C at 1.62 Å and 1 Al at 2.37 Å, where N had 1 C at 1.22 Å and 1 Al at 1.98 Å, and lies 0.8 Å off the site. At a charge of +2, it has 1 C at 1.68 Å and 1 N at 1.82 Å, where N had 1 C at 1.22 Å, and lies 1.5 Å off the site. At a charge of +4, it has 2 N at 1.78 Å and 1 C at 1.90 Å, where N had 1 C at 1.22 Å, and lies 2.2 Å off the site, and one C atom has moved 0.8 Å off its site. At a charge of +1 the defect has the localised hole. 38% of its orbital is on one P, with 26% in all on two N nearby. The P's bond to C, of 1.62 Å, lengthens by 0.01 Å, and its 2 bonds to Al, of 2.37 to 2.44 Å, lengthen by 0.16 Å. The P moves 0.20 Å relative to those neighbours.", "By these energies the crystal can't form from N₂ at 1000 K and 1 bar (−1.03 eV for N), so, of the growths that its competing phases allow, the one that needs the least of that gas is taken, whether or not it is the best. These energies put the crystal 64 meV per atom above its competing phases of other formulas, so it is taken as level with them, which narrows the chemical potentials' range or fixes them.", "The following capture's numbers are only for information, and aren't settled, since the carrier is loosely trapped, and in GaN such a one's emission came out 0.8 eV too low. At a charge of +1 the defect can capture an electron from the conduction-band bottom, which frees 2.64 eV. The atoms then move, by 1.9 amu^½ Å in mass-weighted distance, and give 0.86 eV to phonons, so the emission peaks at 1.78 eV. Of that relaxation, 0.31 eV is the correction for the cell's size, mostly for the ions' polarisation beyond it. The motion and its forces are only those within the cell. By the forces that set off that motion, the phonons' mean energy is 82 meV, and so the Huang–Rhys factor is 11. That makes the band 0.62 eV wide at half its height in the cold, and 0.65 eV at 300 K. The two states' parabolas cross 0.92 eV up, which is the classical barrier to capture without light. Any error in HSE06's gap passes into these energies.", "By this method a hole also traps itself in the perfect crystal, by perhaps 0.24 eV, so no more than the rest of its depth binds it to the defect.", "No growth is in equilibrium with so unstable a crystal. Its own atoms' chemical potentials are on average 0.06 eV higher than those that are used, and one element's may be many times that, which would shift the formation energies, but not the levels. The supercell's shape and volume were held, and the strain around this P reaches its images, so the formation energies may be too high or too low.", "The size correction reaches 3.7 eV, so the energy at a charge of +4 and +3 is less sure. No charge more positive than +4 was calculated, though it may reach one, so a level may be missing, and the formation energy too high. At a charge of +4 it has moved so far that it is really an interstitial beside a vacancy. An electron that might trap itself beside it wasn't sought. Only the nearest neighbours are listed, so longer bonds may be left out. HSE06 often makes so wide a gap too narrow, by a few tenths of an eV or, in the widest, by over 2 eV, so levels may lie further from one edge or both than is given, and one just inside the true gap may be missed. The edges' error also passes into the formation energies of charged states, and of those with a shallow or localised carrier.", "With two or more holes, this defect may have a lower structure than the search found, since the atoms around it can then bond or move in more ways than were tried. So the values that this is likeliest to change aren't given, and the others are for the structures that were found."]}, "run_times": {"this_property": ["Our DFT code, r²SCAN single point (22 atoms, 49 k-points): 4 s on 4 vCPUs (AMD EPYC 9R45).", "Our DFT code, HSE06 single point with band energies (22 atoms, 25 k-points, bands at 2 k-points): 28 s on 16 vCPUs (AMD EPYC).", "Our DFT code, r²SCAN single point with band energies (22 atoms, 108 k-points, bands at 4 k-points): 8 s on 4 vCPUs (AMD EPYC).", "Our DFT code, r²SCAN DFPT Γ-point phonons, permittivity and Born charges with their ground state (22 atoms, 49 k-points, further k-points of its own for the field's response): 25 s on 16 vCPUs (AMD EPYC).", "pydefect, finite-size charge corrections, 27 runs: 2 to 6 s each on 4 vCPUs (AMD EPYC), summing to 67 s.", "Our DFT code, r²SCAN single point, 8 runs (88 atoms, 1 k-point): from 17 s to 66 s (spin-polarised, charged cell) on 4 vCPUs (Intel Xeon), summing to 5.9 min.", "Our DFT code, r²SCAN single point with band energies (22 atoms, 108 k-points, bands at 14 k-points): 18 s on 4 vCPUs (Intel Xeon).", "Its runs, timed or not, include those on the perfect crystal, and any on an element, but not those behind its hull of competing phases."]}}